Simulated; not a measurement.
{"formula": "CsNiScS3", "space_group": "P2_1/m", "property": "Bader charges", "method": {"name": "r²SCAN+rVV10, with Bader's analysis of the density", "program": "our DFT code", "known_error": "In our tests on over 100 crystals, our DFT code's and VASP's mean charges of an element differed by 0.01 e in the median, and by about 0.3 e at most, in perchlorates, where our DFT code's match a calculation with all the electrons."}, "notes": ["Sites are numbered by element in the order of the structure's list, and are given only where an element's atoms differ by 0.05 e or more.", "A Bader charge is not an oxidation state: in a salt it's usually smaller, and in an alloy it also counts how the atoms share the space.", "Our own script averages the atoms' charges, and gives any maximum of the density on a bond between two like atoms of a non-metal or metalloid to those atoms.", "Electrons between the atoms, as in an electride, count as an atom's unless the density has a maximum there.", "The remaining notes are on the crystal's structure and ground state.", "Without a U, r²SCAN+rVV10 can turn an insulating sulfide or selenide with moments into a metal, as r²SCAN did GaV₄S₈ in our tests, though most such metals had no gap in HSE06 either.", "r²SCAN+rVV10 can give a metal moments that are too large, or that the real one lacks, and can choose the wrong order."], "caution": "The crystal's structure or ground state is in some doubt; see the notes after the results.", "values": {"mean_charges_e": {"Cs": 0.81, "Ni": 0.63, "Sc": 1.86, "S": -1.1}, "charges_of_unlike_sites_e": {"S1": -1.15, "S2": -1.28, "S3": -0.88}, "mean_basin_volumes_Å3": {"Cs": 35.1, "Ni": 11.8, "Sc": 10.1, "S": 29.0}}, "structure": {"cell": {"a": 9.13, "b": 3.765, "c": 9.434, "beta": 113.84}, "sites": [["Cs", "2e", 0.2184, 0.25, 0.2468], ["Ni", "2e", 0.0784, 0.25, 0.5998], ["Sc", "2e", 0.6665, 0.25, 0.1354], ["S", "2e", 0.1341, 0.25, 0.854], ["S", "2e", 0.5182, 0.25, 0.8452], ["S", "2e", 0.815, 0.25, 0.4475]], "relaxed_in": "r²SCAN+rVV10", "starting_structure": "a calculated one from the Alexandria database"}, "ground_state": {"method": "r²SCAN+rVV10", "program": "our DFT code", "energy_above_hull_meV_per_atom": 62, "magnetic_order": "antiferromagnetic", "kind_of_order_is_decided_in_this_method": false}, "notes_on_the_results": {"notes": ["The basins leave out 3% of the cell, where the density is under 0.001 electrons per bohr³.", "The remaining notes are on the crystal's structure and ground state.", "The magnetic order is undecided, since the lowest states are too close to rank with confidence."]}, "run_times": {"this_property": ["Our DFT code, r²SCAN+rVV10 single point with Bader charges (24 atoms, 160 k-points, spin-polarised): 85 s on 16 vCPUs (Intel Xeon)."]}}